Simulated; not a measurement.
{"formula": "Ga2TiO5", "space_group": "C2/c", "property": "Seebeck coefficient against doping and temperature", "of": {"carriers": "electrons"}, "method": {"name": "Boltzmann equation at a constant relaxation time, on r²SCAN's bands with spin–orbit coupling", "program": "The DFT code and BoltzTraP2 26.3.1", "known_error": "In our only tests with gaps over 1 eV in r²SCAN, on three oxides and TiCoSb, whose gaps reach 2.2 eV, it fell short of all 14 measured coefficients, typically by a third."}, "notes": ["BoltzTraP2 interpolated the bands from 385 k-points that symmetry leaves distinct, and misses further points near the edges by about 1 meV.", "Each mass is that of one parabolic band with as many electrons and the same conductivity or Seebeck coefficient.", "While one sign of carrier conducts, the coefficient depends on how the relaxation time changes with energy, and not on its length. The second set of values has scattering in proportion to the density of states, which in doped crystals missed measurements by more, nearly always falling short, and sometimes had the wrong sign.", "The highest power factor is sought among the dopings of 10¹⁷ to 10²¹ per cm³ that give the coefficient the carriers' own sign, and leave the Fermi level within 0.5 eV of the gap.", "Doping only moves the Fermi level in the static crystal's bands, which is crude at 10²¹ per cm³. Phonon drag and polarons are left out, and whether the crystal can be so doped or so heated isn't calculated.", "The remaining notes are on the crystal's structure and ground state.", "The gap in r²SCAN is typically 20 to 30% too narrow, by our tests."], "caution": "Some of these results are doubtful; see the notes after them.", "values": {"net_doping_per_cm3": [1e+18, 1e+19, 1e+20, 1e+21], "seebeck_coefficient_microvolt_per_K": {"300 K": [-634, -436, -239, -61], "600 K": [-695, -497, -299, -107], "900 K": [-729, -531, -332, -137]}, "seebeck_coefficient_with_scattering_by_density_of_states_microvolt_per_K": {"300 K": [-617, -419, -225, -50], "600 K": [-679, -481, -283, -89], "900 K": [-709, -511, -312, -113]}, "seebeck_coefficient_by_axis_microvolt_per_K": {"best conducting": {"300 K": [-635, -436, -239, -61], "600 K": [-694, -496, -298, -105], "900 K": [-727, -528, -330, -133]}, "second": {"300 K": [-635, -437, -239, -62], "600 K": [-696, -498, -300, -109], "900 K": [-732, -533, -335, -140]}, "third": {"300 K": [-593, -395, -202, -55], "600 K": [-677, -480, -284, -118], "900 K": [-754, -556, -361, -197]}}, "conductivity_over_relaxation_time_1e18_per_ohm_m_s": {"300 K": [0.019, 0.19, 1.8, 16], "600 K": [0.017, 0.17, 1.7, 15], "900 K": [0.015, 0.15, 1.5, 13]}, "conductivity_over_relaxation_time_by_axis_1e18_per_ohm_m_s": {"best conducting": {"300 K": [0.03, 0.3, 3.0, 26], "600 K": [0.027, 0.27, 2.7, 24], "900 K": [0.024, 0.24, 2.4, 21]}, "second": {"300 K": [0.026, 0.26, 2.5, 23], "600 K": [0.023, 0.23, 2.3, 21], "900 K": [0.021, 0.21, 2.1, 19]}, "third": {"300 K": [0.00065, 0.0064, 0.058, 0.36], "600 K": [0.00046, 0.0046, 0.044, 0.36], "900 K": [0.00041, 0.0041, 0.04, 0.37]}}, "fermi_level_above_the_conduction_band_bottom_eV": {"300 K": [-0.13, -0.07, -0.01, 0.11], "600 K": [-0.31, -0.19, -0.07, 0.1], "900 K": [-0.51, -0.33, -0.15, 0.08]}, "conductivity_mass_in_electron_masses": {"300 K": [1.5, 1.5, 1.5, 1.7], "600 K": [1.7, 1.7, 1.7, 1.9], "900 K": [1.9, 1.9, 1.9, 2.1]}, "seebeck_mass_in_electron_masses": {"300 K": [3.0, 3.0, 2.9, 2.1], "600 K": [2.4, 2.4, 2.3, 1.9], "900 K": [2.1, 2.1, 2.0, 1.8]}, "highest_power_factor_over_relaxation_time_1e10_W_per_m_K2_s": {"300 K": 12, "600 K": 21, "900 K": 27}, "doping_at_that_power_factor_per_cm3": {"300 K": 2e+20, "600 K": 4e+20, "900 K": 6e+20}, "seebeck_coefficient_at_that_power_factor_microvolt_per_K": {"300 K": -171, "600 K": -175, "900 K": -181}, "gap_of_these_bands_eV": 2.82}, "structure": {"cell": {"a": 9.965, "b": 4.98, "c": 6.964, "beta": 110.38}, "sites": [["Ga", "8f", 0.1367, 0.4977, 0.2265], ["Ti", "4a", 0, 0, 0], ["O", "4e", 0, 0.8021, 0.25], ["O", "8f", 0.0855, 0.3348, 0.4497], ["O", "8f", 0.185, 0.1546, 0.1494]], "relaxed_in": "r²SCAN", "starting_structure": "a calculated one from the Alexandria database"}, "ground_state": {"method": "r²SCAN", "program": "dft", "energy_above_hull_meV_per_atom": 64, "magnetic_order": "none"}, "notes_on_the_results": {"notes": ["The bands have a gap of 2.82 eV, against a gap of 2.82 eV without spin–orbit coupling.", "Within 0.3 eV of their bottom, the conduction bands have minima at the zone-boundary point k = (0.5, 0.5, 0) (one valley). Here k is in the reciprocal axes of the conventional cell. Valleys with a barrier of under 15 meV between them count as one.", "The values without an axis are for grains of all orientations side by side. In so low a symmetry the axes are the conductivity's principal ones, which are found anew at each doping and temperature. It can conduct under 5% as well along the third as it does at best, so the coefficient there is of little use.", "The remaining notes are on the crystal's structure and ground state.", "Another structure of this formula, one from the Materials Project in space group P2_1, lies 24 meV per atom below the crystal."]}, "run_times": {"this_property": ["r²SCAN+SOC single point with band energies, 4 runs (16 atoms, 72 k-points): from 9 s (bands at 72 k-points) to 25 s (bands at 144 k-points) on 16 vCPUs, summing to 80 s.", "BoltzTraP2, band interpolation and Boltzmann transport (16 atoms, 16 bands, 385 irreducible k-points): 10 s on 4 vCPUs (AMD EPYC).", "BoltzTraP2, band interpolation and search for valleys (16 atoms, 16 bands, 385 irreducible k-points): 4 s on 4 vCPUs (AMD EPYC).", "Together these used 22 vCPU-minutes."]}}